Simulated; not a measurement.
{"formula": "Mg2VO3", "space_group": "P-3m1", "property": "magnetic ground state among collinear orders", "method": {"name": "r²SCAN+U (U = 1 eV on V)", "program": "dft", "known_error": "On oxides and halides with a U in our tests, it told rightly whether a magnet has a net moment or is an antiferromagnet in 158 of 184, missed measured ordered moments by 0.3 μB on average, and gave an order to 10 of 11 that really have none."}, "notes": ["The moments are spins alone, and a site's is that within a sphere whose radius is about 0.4 of its atom's shortest bond.", "In our tests on oxides, the gap in r²SCAN with a U missed measured ones by 0.5 eV on average, and was about as often too wide as too narrow."], "caution": "Some of these results are doubtful; see the notes after them.", "values": {"magnetic_order": "antiferromagnetic", "kind_of_order_is_decided_in_this_method": true, "net_moment_μB_per_formula_unit": 0.0, "site_moments_μB": {"V": [2.17, -2.17]}, "list_of_orders": [{"order": "spins opposed in 2/3 of the V–V pairs at 3.02 Å, 1/3 at 5.23 Å and none at 7.37 Å", "energy_meV_per_magnetic_atom": -238}, {"order": "the ground state's order (spins opposed in 2/3 of the V–V pairs at 3.02 Å, 1/3 at 5.23 Å and all at 7.37 Å)", "energy_meV_per_magnetic_atom": -238}, {"order": "spins opposed in 2/3 of the V–V pairs at 3.02 Å, 1/3 at 5.23 Å and half at 7.37 Å", "energy_meV_per_magnetic_atom": -238}, {"order": "spins opposed in 2/3 of the V–V pairs at 3.02 Å, 2/3 at 5.23 Å and none at 7.37 Å", "energy_meV_per_magnetic_atom": -234}, {"order": "parallel spins", "energy_meV_per_magnetic_atom": 0}]}, "structure": {"cell": {"a": 2.983, "c": 7.427}, "sites": [["Mg", "2d", "1/3", "2/3", 0.3367], ["V", "1a", 0, 0, 0], ["O", "1b", 0, 0, 0.5], ["O", "2d", "1/3", "2/3", 0.8229]], "relaxed_in": "r²SCAN+U (U = 1 eV on V)", "starting_structure": "a calculated one from the Open Quantum Materials Database"}, "ground_state": {"method": "r²SCAN+U", "program": "dft", "energy_above_hull_meV_per_atom": 0}, "notes_on_the_results": {"notes": ["By their coarse meshes of k-points, the list's energies can be several meV off.", "The lowest calculated mixture of competing phases rests on the fitted energy of V, with which that metal's compounds are usually off by 0.1 eV for each of its atoms, and seldom by over 0.3. Alloys and other metal-rich compounds of V are left out in r²SCAN+U, and one of them might lower the mixture.", "Spins are opposed in 2/3 of the V–V pairs at 2.98 Å.", "This is the lowest state found from ten collinear starts. The list's distances and energies, per V, are from rougher runs with fewer k-points, on the structure relaxed from parallel spins. With the two compared states relaxed and with the full k-points, this state lies 272 meV per V below parallel spins. The list leaves out further states, from −233 up.", "By our own fit to the orders' energies, the V–V pairs at 3.02 Å favour opposed spins, yet this order has 1/3 of them parallel. So a non-collinear order, which this search leaves out, is likely to be lower on the undistorted crystal, although this order's distortion can make up for that.", "In its magnetic order, a distortion strains the crystal by up to 0.3% and shifts atoms by up to 0.05 Å, which is averaged out in the structure that is given. Before that averaging, V has 6 O (2 at 2.15, 2 at 2.16 and 2 at 2.19 Å)."]}}